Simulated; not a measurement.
{"material": "amorphous Sb₂₇As₁₇Ge₁₂Se₄₄", "nominal_atomic_percent": {"As": 17.0, "Ge": 12.0, "Sb": 27.0, "Se": 44.0}, "how_its_cells_were_made": "A learned potential (a NEP) cooled 6 melts of about 100 atoms (starting temperature 1200 K) at 0.7 K/ps, under 0.3 GPa, and another, PET-MAD, annealed them. VASP, in r²SCAN+rVV10 without spin, then relaxed each glass's atoms and volume at 0 K. The melts were cooled under a load, which was chosen to bring six trial glasses near their measured densities. So fast a quench leaves more disorder than a real glass has, and the composition may really crystallise or unmix.", "cell": "Number 5 of 6. One cell's values scatter about the glass's.", "atoms_in_the_cell": {"As": 17, "Ge": 12, "Sb": 27, "Se": 44}, "structure": {"method": "A learned potential's quench, last relaxed in r²SCAN+rVV10 by our DFT code.", "cubic_cell_side_angstrom": 14.39, "positions_angstrom": {"As": [[11.65, 0.24, 3.5], [9.62, 11.24, 5.99], [3.96, 8.76, 2.1], [4.34, 7.01, 12.82], [14.13, 14.0, 6.14], [3.65, 12.22, 3.17], [4.03, 10.76, 0.71], [8.82, 11.24, 3.62], [13.48, 13.84, 9.76], [0.53, 7.19, 10.38], [9.93, 13.48, 0.16], [11.64, 1.87, 1.23], [12.51, 12.95, 7.71], [10.51, 14.28, 7.14], [9.22, 0.22, 3.55], [6.55, 7.24, 13.86], [9.23, 1.18, 1.21]], "Ge": [[6.37, 4.43, 6.2], [6.26, 4.83, 10.03], [11.18, 3.95, 2.48], [3.24, 2.23, 4.94], [1.64, 11.39, 0.78], [7.54, 8.9, 12.37], [1.85, 9.18, 3.32], [3.43, 2.08, 9.78], [4.52, 10.05, 7.9], [8.7, 2.49, 4.29], [0.66, 12.11, 13.07], [3.25, 6.98, 0.6]], "Sb": [[0.84, 4.76, 2.18], [12.89, 8.52, 5.77], [2.22, 11.08, 5.19], [8.79, 8.66, 5.92], [7.35, 12.19, 7.04], [2.29, 0.64, 13.3], [10.94, 8.63, 11.8], [10.5, 3.22, 13.25], [7.7, 11.99, 0.76], [4.11, 6.48, 4.17], [3.55, 9.55, 12.65], [8.81, 13.61, 9.16], [13.51, 2.21, 6.05], [7.34, 3.84, 2.39], [12.51, 4.83, 11.9], [12.63, 1.94, 10.0], [1.65, 0.25, 8.1], [7.71, 5.35, 12.31], [5.86, 10.74, 11.34], [11.15, 10.08, 2.81], [1.0, 4.57, 12.73], [11.86, 12.89, 11.71], [7.02, 1.68, 12.05], [5.58, 13.97, 3.87], [1.65, 9.65, 10.07], [12.4, 7.05, 9.35], [1.41, 6.79, 7.88]], "Se": [[12.79, 5.66, 2.56], [7.09, 5.69, 4.32], [4.83, 0.62, 11.2], [9.42, 9.64, 13.7], [1.08, 2.29, 4.06], [0.88, 9.34, 7.36], [4.63, 1.87, 3.07], [1.38, 2.08, 11.31], [11.52, 9.11, 7.89], [8.76, 7.79, 10.59], [13.58, 10.65, 11.93], [1.43, 7.02, 4.32], [7.59, 2.85, 9.79], [3.75, 0.53, 6.43], [1.86, 13.39, 2.12], [7.34, 2.27, 6.26], [10.62, 1.17, 11.53], [6.89, 9.94, 8.26], [2.56, 12.82, 11.86], [0.47, 2.94, 0.31], [3.86, 4.38, 6.03], [0.76, 2.74, 8.02], [10.63, 3.76, 4.79], [14.14, 14.21, 13.7], [0.89, 6.71, 0.27], [4.06, 5.11, 1.92], [6.26, 14.06, 1.35], [9.36, 5.15, 1.44], [6.86, 5.96, 7.94], [13.33, 5.72, 7.34], [11.68, 12.87, 1.85], [11.65, 6.76, 13.45], [0.22, 9.74, 1.69], [10.67, 7.82, 4.27], [3.93, 4.48, 10.04], [11.17, 2.11, 7.85], [3.56, 12.0, 8.61], [7.45, 9.28, 3.73], [6.03, 3.63, 13.4], [10.19, 11.63, 10.09], [3.81, 8.21, 9.26], [6.85, 12.63, 12.75], [12.7, 10.94, 4.71], [4.42, 9.75, 5.56]]}}, "density": {"method": "The volume that VASP's r²SCAN+rVV10 gave after the learned potential's quench.", "known_error": "It was about 4% under the measured density in 32 chalcogenide glasses and films.", "g_per_cm3": 4.96}, "thermal_conductivity": {"method": "Calculated by the harmonic theory of Allen and Feldman, in r²SCAN+rVV10 without spin, by our plane-wave PAW DFT code. That relaxed the cell's atoms again at its volume, to 0.003 eV/Å, and found its force constants by perturbation theory, at 300 eV and Γ. They were interpolated to 4×4×4 wavevectors, with the long-ranged forces of the Born charges. A mode's diffusivity sums its couplings to the others by the heat flux, and we gave that sum's delta function a Gaussian's standard deviation of 0.39 meV, which is four spacings of the lower half of the modes. The modes have Bose–Einstein statistics, and the structure is frozen at every temperature. Anharmonicity, the long free paths of sound waves, any electrons' heat and a film's interfaces are left out.", "known_error": "It usually reads low, and it failed its check on changes. For about 35 chalcogenide glasses and films at room temperature, it gave a median of about 0.75 of the measured value, and 0.6 to 1.15 for eight in ten. Most bulk selenides read about 0.7, as did Ge₂Sb₂Te₅, the best-measured film, while one laboratory's films and two Te-rich glasses mostly read high. It followed the changes among bulk Ge–Ga–Se glasses, but among like tellurides it did worse than assuming none. Other temperatures are unchecked, and many such glasses soften or crystallise below 600 K.", "at_300_k_w_per_m_k": 0.146, "along_x_y_and_z_at_300_k_w_per_m_k": [0.148, 0.132, 0.158], "by_temperature_w_per_m_k": {"100 K": 0.132, "150 K": 0.14, "200 K": 0.143, "250 K": 0.145, "300 K": 0.146, "400 K": 0.147, "500 K": 0.147, "600 K": 0.147}}, "dielectric_response": {"method": "Perturbation theory in r²SCAN+rVV10 by our DFT code, on one shifted k-point, with the ions' part from the harmonic modes at Γ. One soft mode can dominate that part in a cell.", "known_error": "These weren't checked against measurements, and defect levels in a quenched cell's gap can inflate them. In 99 chalcogenide cells the electronic constant was a median 6% above that of a method in VASP, and the static one 9%. In this cell, the program warned that the k-points may be too few for this response.", "electronic_dielectric_constant": 11.8, "static_dielectric_constant": 30.1, "mean_born_charges_e": {"As": -0.27, "Ge": 2.13, "Sb": 2.44, "Se": -1.97}}, "run_times": ["r²SCAN+rVV10 relaxation, perturbation theory with a field and Allen–Feldman sums in our DFT code (100 atoms): 1,160 s on 16 vCPUs (AMD EPYC)."]}